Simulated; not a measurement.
{"material": "K(110) on VC(110) (rock salt structure)", "family": "metal films on conducting carbides and nitrides", "design": {"metal": "K(110)", "substrate": "VC(110)"}, "interface": "K(110) on VC(110) (rock salt structure)", "metal_structure": "bcc", "model": "A clean film on a clean face, at 0 K. It is strained to a common cell with at least six of its atoms to a layer, and never to a smaller one or a multiple of that, even where the two lattices match, so it usually meets the face at many different sites. The work of adhesion is the work to part them, or twice the metal's surface energy if that is less. The contact angle follows from it by the Young–Dupré equation.", "method": "r²SCAN+rVV10 with PAW at 450 eV, in the DFT code. The learned potential PET-MAD searched for the face's reconstruction and the film's placing, and DFT relaxed the lowest that it found, with the ceramic's lower half held and the film's outer layers rigid. There is no dipole correction. The ceramic's surface energy is that of the lowest reconstruction that PET-MAD found in short searches of the face's smallest cell and of larger ones, by r²SCAN+rVV10, with its own PAW datasets and a smooth cutoff centred on 390 eV. It was relaxed on the slab's top, and the underside's share was taken off, so that the value is for a slab with it on both faces. A longer search might lower it. Each material's crystal, the ceramic's surface energy, the metal's and an insulator's band edges were calculated once beforehand, and aren't among this design's timed runs. The crystals and edges are from the DFT code, and a surface energy whose method isn't given above is from the DFT code.", "check_against_measurements": {"summary": "The work of adhesion was compared with published wetting, mostly read at second hand (Samsonov 1980, Xiao 1996, Nicholas 1998, Frage 2002, and others). Nearly all is of liquid drops, whose works were divided by 0.78, the median ratio of the liquids' measured tensions to the calculated surface energies. Only six pairs on these crystals were scored, too few for a verdict. Changes between Ag, Cu, Co and Ni on TiN were 0.89 J/m² off, against 1.68 for predicting none. The one change of substrate was 2.7 J/m² off, against a single doubtful angle for Co on ZrN, so the least change is supported only for a change of metal. On TiN and TiC, Ag, Cu, Co and Sn came out 0.5 to 1.2 J/m² too high. Pairs that reacted in the laboratory or were disputed were left out, though some are allowed here, such as Co on TiC. The angle was not scored, and the height is unchecked. Those six are all on the rock salt structure. Two that were found later, Cu on Mo₂C and Ag on Ti₂SnC, were missed by 0.1 and 0.2 J/m². The second was calculated to wet fully, so its value is just twice silver's surface energy. The other structures are unchecked, as are films of Sb, Bi and compounds.", "properties": {"work of adhesion": {"bar": "missed, with an error in a change of 1.30 J/m² where at most 0.45 was allowed, on 4 independent changes where 8 were needed", "least_change_taken_as_resolved": "1.5 J/m²"}}}, "caution": "Some of these results are doubtful; see the notes after them.", "work_of_adhesion_J_per_m2": null, "work_to_part_J_per_m2": null, "work_to_part_before_sides_relax_J_per_m2": null, "work_to_part_by_PET_MAD_J_per_m2": null, "given_back_as_sides_relax_J_per_m2": null, "contact_angle_degrees": null, "metal_surface_energy_J_per_m2": 0.13, "ceramic_surface_energy_mean_of_both_faces_J_per_m2": 3.3, "first_layer_above_highest_ceramic_atom_angstrom": 2.38, "first_layer_to_nearest_ceramic_atom": {"K–C": {"least_angstrom": 2.7, "mean_angstrom": 2.7, "film_atoms": 6, "film_atoms_near_the_least": 6, "near_means_within_angstrom": 0.35}, "K–V": {"least_angstrom": 3.54, "mean_angstrom": 3.55, "film_atoms": 6, "film_atoms_near_the_least": 6, "near_means_within_angstrom": 0.35}}, "in_the_top_angstrom_of_a_cell_of_the_bare_face": "1 C and 1 V, for the reconstruction under the film", "area_angstrom2": 109.0, "film_principal_strains": [-0.044, -0.044], "angle_as_laid_between_film_shortest_in_plane_bond_and_face_shortest_repeat_degrees": 38.9, "k_mesh": [3, 2, 1], "structure_relaxed_by_PET_MAD": {"cell_angstrom": [[2.926, 8.277, 0.0], [-11.705, 4.138, 0.0], [0.0, 0.0, 32.553]], "elements": ["C", "C", "C", "C", "C", "C", "C", "C", "C", "V", "V", "V", "V", "V", "V", "V", "V", "V", "C", "C", "C", "C", "C", "C", "C", "C", "C", "V", "V", "V", "V", "V", "V", "V", "V", "V", "C", "C", "C", "C", "C", "C", "C", "C", "C", "V", "V", "V", "V", "V", "V", "V", "V", "V", "C", "C", "C", "C", "C", "C", "C", "C", "C", "V", "V", "V", "V", "V", "V", "V", "V", "V", "C", "C", "C", "C", "C", "C", "C", "C", "C", "V", "V", "V", "V", "V", "V", "V", "V", "V", "C", "C", "C", "C", "C", "C", "C", "C", "C", "V", "V", "V", "V", "V", "V", "V", "V", "V", "K", "K", "K", "K", "K", "K", "K", "K", "K", "K", "K", "K", "K", "K", "K", "K", "K", "K", "K", "K", "K", "K", "K", "K"], "positions_angstrom": [[-8.777, 6.21, 5.5], [-8.777, 10.349, 5.5], [-5.851, 6.21, 5.5], [-5.851, 10.349, 5.5], [-2.925, 6.21, 5.5], [-5.851, 2.072, 5.5], [0.002, 2.072, 5.5], [0.002, 6.21, 5.5], [-2.925, 2.072, 5.5], [-8.777, 4.139, 5.727], [-8.777, 8.277, 5.727], [-5.851, 4.139, 5.727], [-5.851, 8.277, 5.727], [-2.925, 4.139, 5.727], [-2.925, 8.277, 5.727], [-11.704, 4.139, 5.727], [0.001, 4.139, 5.727], [0.001, 8.277, 5.727], [-7.315, 4.14, 6.979], [-7.315, 8.278, 6.979], [-4.389, 4.14, 6.979], [-4.389, 8.278, 6.979], [-1.462, 4.14, 6.979], [-1.462, 8.278, 6.979], [-10.241, 4.14, 6.979], [-10.241, 8.278, 6.979], [1.464, 8.278, 6.979], [-7.314, 6.209, 6.954], [-7.314, 10.347, 6.954], [-4.388, 6.209, 6.954], [-4.388, 10.347, 6.954], [-1.462, 6.209, 6.954], [-4.388, 2.07, 6.954], [-10.24, 6.209, 6.954], [1.464, 6.209, 6.954], [-1.462, 2.07, 6.954], [-8.779, 6.207, 8.469], [-8.779, 10.346, 8.469], [-5.852, 6.207, 8.469], [-5.852, 10.346, 8.469], [-2.926, 6.207, 8.469], [-5.852, 2.069, 8.469], [-0.0, 2.069, 8.469], [-0.0, 6.207, 8.469], [-2.926, 2.069, 8.469], [-8.779, 4.138, 8.469], [-8.779, 8.277, 8.469], [-5.852, 4.138, 8.469], [-5.852, 8.277, 8.469], [-2.926, 4.138, 8.469], [-2.926, 8.277, 8.469], [0.0, 0.0, 8.469], [-0.0, 4.138, 8.469], [-0.0, 8.277, 8.469], [-7.315, 4.137, 9.937], [-7.321, 8.274, 9.927], [-4.394, 4.135, 9.927], [-4.384, 8.276, 9.926], [-1.458, 4.138, 9.928], [-1.462, 8.275, 9.938], [-10.237, 4.139, 9.927], [1.463, 4.137, 9.938], [1.458, 8.274, 9.928], [-7.319, 6.204, 9.914], [-7.317, 10.346, 9.903], [-4.39, 6.208, 9.902], [-4.386, 10.348, 9.913], [-1.46, 6.21, 9.915], [-4.393, 2.065, 9.915], [-10.239, 6.211, 9.915], [1.46, 6.204, 9.916], [-1.464, 2.07, 9.904], [-8.78, 6.204, 11.434], [-8.78, 10.337, 11.415], [-5.854, 6.198, 11.412], [-5.853, 10.348, 11.412], [-2.926, 6.209, 11.414], [-5.853, 2.065, 11.434], [-0.001, 2.071, 11.416], [-0.0, 6.203, 11.435], [-2.927, 2.06, 11.415], [-8.783, 4.14, 11.469], [-8.78, 8.27, 11.474], [-5.855, 4.131, 11.47], [-5.857, 8.274, 11.457], [-2.93, 4.136, 11.459], [-2.93, 8.278, 11.472], [-11.71, 4.136, 11.46], [-0.004, 4.14, 11.474], [-0.002, 8.27, 11.473], [-7.318, 4.128, 12.987], [-7.298, 8.264, 12.904], [-4.371, 4.13, 12.904], [-4.41, 8.269, 12.899], [-1.481, 4.131, 12.909], [-1.463, 8.268, 12.99], [-10.262, 4.129, 12.903], [-10.244, 8.267, 12.993], [1.48, 8.267, 12.91], [-7.31, 6.207, 12.67], [-7.316, 10.35, 12.644], [-4.393, 6.208, 12.643], [-4.399, 10.348, 12.668], [-1.472, 6.209, 12.671], [-4.383, 2.068, 12.67], [-10.251, 6.21, 12.671], [1.468, 6.206, 12.673], [-1.466, 2.071, 12.648], [-0.385, 4.008, 15.364], [0.376, 8.35, 15.361], [-3.287, 8.145, 15.303], [-5.504, 4.208, 15.32], [-8.383, 8.391, 15.343], [-9.129, 4.054, 15.317], [1.635, 4.945, 19.54], [0.232, 0.75, 19.345], [-1.909, 7.194, 19.505], [-3.398, 3.095, 19.359], [-5.253, 10.075, 19.294], [-6.862, 6.008, 19.428], [-0.88, 3.813, 23.304], [0.583, 7.951, 23.304], [-4.294, 6.572, 23.304], [-5.757, 2.433, 23.304], [-7.708, 9.33, 23.304], [-9.171, 5.192, 23.304], [1.559, 4.502, 27.053], [0.096, 0.364, 27.053], [-1.855, 7.261, 27.053], [-3.318, 3.123, 27.053], [-5.269, 10.02, 27.053], [-6.732, 5.882, 27.053]]}, "structure_relaxed_by_DFT": {"cell_angstrom": [[2.926, 8.277, 0.0], [-11.705, 4.138, 0.0], [0.0, 0.0, 32.553]], "elements": ["C", "C", "C", "C", "C", "C", "C", "C", "C", "V", "V", "V", "V", "V", "V", "V", "V", "V", "C", "C", "C", "C", "C", "C", "C", "C", "C", "V", "V", "V", "V", "V", "V", "V", "V", "V", "C", "C", "C", "C", "C", "C", "C", "C", "C", "V", "V", "V", "V", "V", "V", "V", "V", "V", "C", "C", "C", "C", "C", "C", "C", "C", "C", "V", "V", "V", "V", "V", "V", "V", "V", "V", "C", "C", "C", "C", "C", "C", "C", "C", "C", "V", "V", "V", "V", "V", "V", "V", "V", "V", "C", "C", "C", "C", "C", "C", "C", "C", "C", "V", "V", "V", "V", "V", "V", "V", "V", "V", "K", "K", "K", "K", "K", "K", "K", "K", "K", "K", "K", "K", "K", "K", "K", "K", "K", "K", "K", "K", "K", "K", "K", "K"], "positions_angstrom": [[-8.777, 6.21, 5.5], [-8.777, 10.349, 5.5], [-5.851, 6.21, 5.5], [-5.851, 10.349, 5.5], [-2.925, 6.21, 5.5], [-5.851, 2.072, 5.5], [0.002, 2.072, 5.5], [0.002, 6.21, 5.5], [-2.925, 2.072, 5.5], [-8.777, 4.139, 5.727], [-8.777, 8.277, 5.727], [-5.851, 4.139, 5.727], [-5.851, 8.277, 5.727], [-2.925, 4.139, 5.727], [-2.925, 8.277, 5.727], [-11.704, 4.139, 5.727], [0.001, 4.139, 5.727], [0.001, 8.277, 5.727], [-7.315, 4.14, 6.979], [-7.315, 8.278, 6.979], [-4.389, 4.14, 6.979], [-4.389, 8.278, 6.979], [-1.462, 4.14, 6.979], [-1.462, 8.278, 6.979], [-10.241, 4.14, 6.979], [-10.241, 8.278, 6.979], [1.464, 8.278, 6.979], [-7.314, 6.209, 6.954], [-7.314, 10.347, 6.954], [-4.388, 6.209, 6.954], [-4.388, 10.347, 6.954], [-1.462, 6.209, 6.954], [-4.388, 2.07, 6.954], [-10.24, 6.209, 6.954], [1.464, 6.209, 6.954], [-1.462, 2.07, 6.954], [-8.779, 6.207, 8.469], [-8.779, 10.346, 8.469], [-5.852, 6.207, 8.469], [-5.852, 10.346, 8.469], [-2.926, 6.207, 8.469], [-5.852, 2.069, 8.469], [0.0, 2.069, 8.469], [0.0, 6.207, 8.469], [-2.926, 2.069, 8.469], [-8.779, 4.138, 8.469], [-8.779, 8.277, 8.469], [-5.852, 4.138, 8.469], [-5.852, 8.277, 8.469], [-2.926, 4.138, 8.469], [-2.926, 8.277, 8.469], [0.0, 0.0, 8.469], [0.0, 4.138, 8.469], [0.0, 8.277, 8.469], [-7.316, 4.14, 9.925], [-7.32, 8.278, 9.918], [-4.394, 4.139, 9.918], [-4.386, 8.279, 9.918], [-1.46, 4.14, 9.919], [-1.464, 8.278, 9.925], [-10.239, 4.141, 9.918], [1.462, 4.14, 9.925], [1.458, 8.277, 9.919], [-7.317, 6.209, 9.916], [-7.315, 10.349, 9.906], [-4.389, 6.21, 9.906], [-4.386, 10.35, 9.916], [-1.46, 6.212, 9.916], [-4.391, 2.07, 9.917], [-10.239, 6.213, 9.916], [1.462, 6.208, 9.916], [-1.462, 2.072, 9.907], [-8.781, 6.208, 11.416], [-8.784, 10.343, 11.403], [-5.858, 6.204, 11.402], [-5.851, 10.35, 11.402], [-2.925, 6.211, 11.402], [-5.854, 2.069, 11.416], [0.001, 2.073, 11.403], [-0.002, 6.208, 11.416], [-2.931, 2.066, 11.403], [-8.783, 4.141, 11.415], [-8.782, 8.274, 11.416], [-5.856, 4.135, 11.416], [-5.857, 8.276, 11.412], [-2.93, 4.137, 11.412], [-2.93, 8.279, 11.415], [-11.71, 4.138, 11.413], [-0.004, 4.141, 11.416], [-0.004, 8.273, 11.416], [-7.317, 4.14, 12.993], [-7.295, 8.275, 12.914], [-4.368, 4.137, 12.914], [-4.414, 8.278, 12.913], [-1.487, 4.141, 12.915], [-1.465, 8.277, 12.995], [-10.266, 4.14, 12.914], [-10.244, 8.278, 12.996], [1.483, 8.274, 12.916], [-7.314, 6.205, 12.671], [-7.318, 10.347, 12.647], [-4.392, 6.207, 12.646], [-4.396, 10.348, 12.671], [-1.47, 6.209, 12.672], [-4.388, 2.066, 12.672], [-10.248, 6.211, 12.672], [1.464, 6.204, 12.672], [-1.466, 2.069, 12.648], [-0.391, 4.052, 15.391], [0.369, 8.34, 15.386], [-3.313, 8.196, 15.377], [-5.489, 4.212, 15.37], [-8.397, 8.371, 15.383], [-9.147, 4.079, 15.371], [1.626, 4.841, 19.586], [0.186, 0.682, 19.365], [-1.928, 7.194, 19.556], [-3.414, 3.084, 19.379], [-5.253, 10.126, 19.422], [-6.768, 6.037, 19.472], [-0.874, 3.822, 23.315], [0.589, 7.96, 23.315], [-4.288, 6.581, 23.315], [-5.751, 2.443, 23.315], [-7.702, 9.34, 23.315], [-9.165, 5.201, 23.315], [1.564, 4.512, 27.064], [0.101, 0.374, 27.064], [-1.849, 7.271, 27.064], [-3.312, 3.132, 27.064], [-5.263, 10.03, 27.064], [-6.726, 5.891, 27.064]]}, "notes_on_the_results": {"warnings": ["The first layer's atoms have moved sideways against one another by 1.2 Å in rms, so that layer has turned or rearranged under the rest of the film, and the results are for that structure.", "The film wasn't laid on the reconstruction whose surface energy is given, but on a costlier one. On the lower one its height, its structure and any barrier could differ a good deal."], "why_null": "Values of work_of_adhesion_J_per_m2, work_to_part_J_per_m2, work_to_part_before_sides_relax_J_per_m2, work_to_part_by_PET_MAD_J_per_m2, given_back_as_sides_relax_J_per_m2 and contact_angle_degrees that aren't known to be sound are left out."}, "run_times": ["search of a film's placings with PET-MAD (132 atoms): 74 s on 16 vCPUs (AMD EPYC).", "r²SCAN+rVV10 relaxation of a slab, 5 runs (24 to 132 atoms): 45 to 594 s each on 16 vCPUs (AMD EPYC, Intel Xeon)."]}